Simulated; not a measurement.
{"series": "Guests making the same hops into vacancies of amorphous Ru₅₀Ta₅₀: hop 2, between sites of Ta", "what_changes": "the guest", "about": "These values are gathered from the members' own records, and the series may have further members that aren't given here. A pair of members is compared in the methods that have both. The methods disagree on it if two put it in opposite orders, each by more than any stated margin, and it's otherwise too close to tell if one is within that margin. Signs are counted likewise. A percentage is null where the mean size is within the margin. Agreement between methods doesn't show that they're right.", "quantities": [{"quantity": "the energy of putting the guest on that site, against both elements, in eV", "methods_and_checks": ["Plane-wave PAW DFT, on paths that a learned potential proposed, in cells of 100 to 120 atoms that learned potentials quenched. The other methods are single points on them, and PBEsol's and RPBE's are scaled to their own volumes. This missed its check. In 14 cases in glasses of metals alone, changes between guests in the main method's mean activation over the host's own atom were set against those in measured activation energies of diffusion (Hahn et al., 1987; Dörner and Mehrer, 1991; Sharma et al., 1994; Faupel et al., 2003). They were off by a mean of 0.28 eV, or 99% of their measured size, and 3 of the 6 over 0.3 eV had the right sign. No barrier, binding, substitution energy or vacancy's energy was checked by itself. Sites differ, and one guest's barriers in one host scatter by a median 60% of their mean."], "members": [{"member": "Li", "r²SCAN": 0.79, "PBEsol": 0.86, "RPBE": 0.72}, {"member": "Be", "r²SCAN": 0.29, "PBEsol": 0.35, "RPBE": 0.26}, {"member": "B", "note": "With no vacancy beside it, the guest slid 1.0 Å off the site.", "r²SCAN": 0.57, "PBEsol": 0.62, "RPBE": 0.59}, {"member": "Na", "r²SCAN": 2.49, "PBEsol": 2.65, "RPBE": 2.55}, {"member": "Mg", "r²SCAN": 0.63, "PBEsol": 0.72, "RPBE": 0.61}, {"member": "Al", "r²SCAN": -0.56, "PBEsol": -0.41, "RPBE": -0.5}, {"member": "P", "r²SCAN": -0.81, "PBEsol": -0.93, "RPBE": -0.68}, {"member": "K", "r²SCAN": 5.17, "PBEsol": 5.05, "RPBE": 5.23}, {"member": "V", "r²SCAN": -0.01, "PBEsol": 0.11, "RPBE": 0.04}, {"member": "Cr"}, {"member": "Mn"}, {"member": "Fe"}, {"member": "Co"}, {"member": "Ni"}, {"member": "Cu", "r²SCAN": 0.47, "PBEsol": 0.52, "RPBE": 0.44}, {"member": "Zn", "r²SCAN": 0.2, "PBEsol": 0.31, "RPBE": 0.26}, {"member": "Ge", "r²SCAN": -0.11, "PBEsol": -0.26, "RPBE": -0.08}, {"member": "Y", "r²SCAN": 1.0, "PBEsol": 0.85, "RPBE": 0.92}, {"member": "Zr", "r²SCAN": -0.08, "PBEsol": -0.14, "RPBE": -0.09}, {"member": "Nb", "r²SCAN": -0.02, "PBEsol": -0.01, "RPBE": -0.01}, {"member": "Mo", "r²SCAN": 0.17, "PBEsol": 0.19, "RPBE": 0.16}, {"member": "Ru", "r²SCAN": -0.29, "PBEsol": -0.14, "RPBE": -0.24}, {"member": "Rh", "r²SCAN": -0.6, "PBEsol": -0.49, "RPBE": -0.55}, {"member": "Pd", "r²SCAN": -0.2, "PBEsol": -0.21, "RPBE": -0.21}, {"member": "Ag", "r²SCAN": 1.12, "PBEsol": 1.05, "RPBE": 1.09}, {"member": "In", "r²SCAN": 0.53, "PBEsol": 0.64, "RPBE": 0.74}, {"member": "Sn", "r²SCAN": 0.25, "PBEsol": 0.32, "RPBE": 0.38}, {"member": "Sb", "r²SCAN": 0.47, "PBEsol": 0.35, "RPBE": 0.51}, {"member": "La", "r²SCAN": 2.29, "PBEsol": 1.97, "RPBE": 2.08}, {"member": "Hf", "r²SCAN": -0.2, "PBEsol": -0.22, "RPBE": -0.17}, {"member": "W", "r²SCAN": 0.47, "PBEsol": 0.45, "RPBE": 0.43}, {"member": "Re", "r²SCAN": 0.05, "PBEsol": 0.17, "RPBE": 0.11}, {"member": "Ir", "r²SCAN": -0.72, "PBEsol": -0.56, "RPBE": -0.64}, {"member": "Pt", "r²SCAN": -0.84, "PBEsol": -0.71, "RPBE": -0.75}, {"member": "Au", "r²SCAN": 0.32, "PBEsol": 0.32, "RPBE": 0.34}, {"member": "Bi", "r²SCAN": 1.75, "PBEsol": 1.57, "RPBE": 1.73}]}, {"quantity": "the guest's binding to the vacancy, positive where they attract, in eV", "methods_and_checks": ["Plane-wave PAW DFT, on paths that a learned potential proposed, in cells of 100 to 120 atoms that learned potentials quenched. The other methods are single points on them, and PBEsol's and RPBE's are scaled to their own volumes. This missed its check. In 14 cases in glasses of metals alone, changes between guests in the main method's mean activation over the host's own atom were set against those in measured activation energies of diffusion (Hahn et al., 1987; Dörner and Mehrer, 1991; Sharma et al., 1994; Faupel et al., 2003). They were off by a mean of 0.28 eV, or 99% of their measured size, and 3 of the 6 over 0.3 eV had the right sign. No barrier, binding, substitution energy or vacancy's energy was checked by itself. Sites differ, and one guest's barriers in one host scatter by a median 60% of their mean."], "members": [{"member": "Li", "r²SCAN": -0.04, "PBEsol": -0.06, "RPBE": -0.02}, {"member": "Be", "note": "The vacancy didn't stay open beside this guest."}, {"member": "B", "note": "The vacancy didn't stay open beside this guest."}, {"member": "Na", "note": "The pair falls from its start with hardly any barrier, so that is no resting place."}, {"member": "Mg", "r²SCAN": 0.09, "PBEsol": 0.12, "RPBE": 0.12}, {"member": "Al", "note": "Beside the vacancy the guest led to an arrangement that is lower for the host's own atom too, and that gain would count as binding."}, {"member": "P", "note": "Beside the vacancy the guest led to an arrangement that is lower for the host's own atom too, and that gain would count as binding."}, {"member": "K", "note": "The guest's places with and without the vacancy are 2.6 Å apart, so the difference between two sites would count as binding."}, {"member": "V", "note": "The vacancy didn't stay open beside this guest."}, {"member": "Cr"}, {"member": "Mn"}, {"member": "Fe"}, {"member": "Co"}, {"member": "Ni"}, {"member": "Cu", "r²SCAN": -0.04, "PBEsol": -0.07, "RPBE": -0.02}, {"member": "Zn", "r²SCAN": 0.0, "PBEsol": 0.0, "RPBE": 0.03}, {"member": "Ge", "note": "Beside the vacancy the guest led to an arrangement that is lower for the host's own atom too, and that gain would count as binding."}, {"member": "Y", "note": "The guest's places with and without the vacancy are 2.8 Å apart, so the difference between two sites would count as binding."}, {"member": "Zr", "r²SCAN": 0.39, "PBEsol": 0.39, "RPBE": 0.34}, {"member": "Nb", "r²SCAN": 0.01, "PBEsol": -0.01, "RPBE": 0.0}, {"member": "Mo", "r²SCAN": -0.13, "PBEsol": -0.01, "RPBE": -0.11}, {"member": "Ru", "note": "The vacancy didn't stay open beside this guest."}, {"member": "Rh", "r²SCAN": -0.1, "PBEsol": -0.15, "RPBE": -0.08}, {"member": "Pd", "r²SCAN": 0.01, "PBEsol": -0.03, "RPBE": 0.03}, {"member": "Ag", "r²SCAN": 0.09, "PBEsol": 0.08, "RPBE": 0.11}, {"member": "In", "r²SCAN": 0.18, "PBEsol": 0.19, "RPBE": 0.2}, {"member": "Sn", "r²SCAN": 0.19, "PBEsol": 0.19, "RPBE": 0.2}, {"member": "Sb", "note": "Beside the vacancy the guest led to an arrangement that is lower for the host's own atom too, and that gain would count as binding."}, {"member": "La", "note": "The guest's places with and without the vacancy are 2.7 Å apart, so the difference between two sites would count as binding."}, {"member": "Hf", "r²SCAN": 0.32, "PBEsol": 0.36, "RPBE": 0.3}, {"member": "W", "note": "The vacancy didn't stay open beside this guest."}, {"member": "Re", "note": "The vacancy didn't stay open beside this guest."}, {"member": "Ir", "note": "The vacancy didn't stay open beside this guest."}, {"member": "Pt", "r²SCAN": 0.01, "PBEsol": -0.01, "RPBE": 0.04}, {"member": "Au", "r²SCAN": 0.1, "PBEsol": 0.09, "RPBE": 0.12}, {"member": "Bi", "r²SCAN": 0.34, "PBEsol": 0.27, "RPBE": 0.3}]}, {"quantity": "the hop's barrier, in eV", "methods_and_checks": ["Plane-wave PAW DFT, on paths that a learned potential proposed, in cells of 100 to 120 atoms that learned potentials quenched. The other methods are single points on them, and PBEsol's and RPBE's are scaled to their own volumes. This missed its check. In 14 cases in glasses of metals alone, changes between guests in the main method's mean activation over the host's own atom were set against those in measured activation energies of diffusion (Hahn et al., 1987; Dörner and Mehrer, 1991; Sharma et al., 1994; Faupel et al., 2003). They were off by a mean of 0.28 eV, or 99% of their measured size, and 3 of the 6 over 0.3 eV had the right sign. No barrier, binding, substitution energy or vacancy's energy was checked by itself. Sites differ, and one guest's barriers in one host scatter by a median 60% of their mean."], "members": [{"member": "Li", "r²SCAN": 0.06, "PBEsol": 0.01, "RPBE": 0.09}, {"member": "Be", "note": "Beside this guest, a host atom (Ru) moved into the vacancy, so the guest doesn't make this hop."}, {"member": "B", "note": "Beside this guest, a host atom (Ru) moved into the vacancy, so the guest doesn't make this hop."}, {"member": "Na", "note": "The guest hardly rests at its start, as its path rises by under 0.05 eV, on the band or in the single points."}, {"member": "Mg", "r²SCAN": 0.07, "PBEsol": 0.01, "RPBE": 0.09}, {"member": "Al", "PBEsol": 0.62, "RPBE": 0.73}, {"member": "P", "r²SCAN": 0.35, "PBEsol": 0.33, "RPBE": 0.31}, {"member": "K", "note": "From both sites the guest relaxed to within 1 Å of one place, so it makes no hop between them."}, {"member": "V", "note": "Beside this guest, a host atom (Ru) moved into the vacancy, so the guest doesn't make this hop."}, {"member": "Cr"}, {"member": "Mn"}, {"member": "Fe"}, {"member": "Co"}, {"member": "Ni"}, {"member": "Cu", "r²SCAN": 0.54, "PBEsol": 0.43, "RPBE": 0.5}, {"member": "Zn", "r²SCAN": 0.23, "PBEsol": 0.13, "RPBE": 0.21}, {"member": "Ge", "r²SCAN": 0.68, "PBEsol": 0.57, "RPBE": 0.64}, {"member": "Y", "note": "From both sites the guest relaxed to within 1 Å of one place, so it makes no hop between them."}, {"member": "Zr", "r²SCAN": 0.17, "PBEsol": 0.23, "RPBE": 0.18}, {"member": "Nb", "r²SCAN": 0.49, "PBEsol": 0.49, "RPBE": 0.49}, {"member": "Mo", "r²SCAN": 0.98, "PBEsol": 0.95, "RPBE": 0.92}, {"member": "Ru", "note": "Beside this guest, a host atom (Ru) moved into the vacancy, so the guest doesn't make this hop."}, {"member": "Rh", "r²SCAN": 1.31, "PBEsol": 1.19, "RPBE": 1.22}, {"member": "Pd", "r²SCAN": 0.95, "PBEsol": 0.88, "RPBE": 0.89}, {"member": "Ag", "r²SCAN": 0.48, "PBEsol": 0.46, "RPBE": 0.45}, {"member": "In", "r²SCAN": 0.21, "PBEsol": 0.14, "RPBE": 0.2}, {"member": "Sn", "r²SCAN": 0.25, "PBEsol": 0.15, "RPBE": 0.24}, {"member": "Sb", "r²SCAN": 0.57, "PBEsol": 0.42, "RPBE": 0.56}, {"member": "La", "note": "From both sites the guest relaxed to within 1 Å of one place, so it makes no hop between them."}, {"member": "Hf", "r²SCAN": 0.26, "PBEsol": 0.3, "RPBE": 0.25}, {"member": "Ta", "r²SCAN": 0.49, "PBEsol": 0.47, "RPBE": 0.48}, {"member": "W", "note": "Beside this guest, a host atom (Ru) moved into the vacancy, so the guest doesn't make this hop."}, {"member": "Re", "note": "Beside this guest, a host atom (Ru) moved into the vacancy, so the guest doesn't make this hop."}, {"member": "Ir", "note": "Beside this guest, a host atom (Ru) moved into the vacancy, so the guest doesn't make this hop."}, {"member": "Pt", "r²SCAN": 1.13, "PBEsol": 1.05, "RPBE": 1.06}, {"member": "Au", "r²SCAN": 0.66, "PBEsol": 0.62, "RPBE": 0.61}, {"member": "Bi", "r²SCAN": 0.11, "PBEsol": 0.04, "RPBE": 0.11}]}, {"quantity": "the energy of forming the vacancy beside the guest and making the hop, over that for the host's own atom, in eV", "methods_and_checks": ["Plane-wave PAW DFT, on paths that a learned potential proposed, in cells of 100 to 120 atoms that learned potentials quenched. The other methods are single points on them, and PBEsol's and RPBE's are scaled to their own volumes. This missed its check. In 14 cases in glasses of metals alone, changes between guests in the main method's mean activation over the host's own atom were set against those in measured activation energies of diffusion (Hahn et al., 1987; Dörner and Mehrer, 1991; Sharma et al., 1994; Faupel et al., 2003). They were off by a mean of 0.28 eV, or 99% of their measured size, and 3 of the 6 over 0.3 eV had the right sign. No barrier, binding, substitution energy or vacancy's energy was checked by itself. Sites differ, and one guest's barriers in one host scatter by a median 60% of their mean."], "members": [{"member": "Li", "r²SCAN": -0.39, "PBEsol": -0.4, "RPBE": -0.38}, {"member": "Be", "note": "Beside this guest, a host atom (Ru) moved into the vacancy, so the guest doesn't make this hop."}, {"member": "B", "note": "Beside this guest, a host atom (Ru) moved into the vacancy, so the guest doesn't make this hop."}, {"member": "Na", "note": "The guest hardly rests at its start, as its path rises by under 0.05 eV, on the band or in the single points."}, {"member": "Mg", "r²SCAN": -0.51, "PBEsol": -0.57, "RPBE": -0.51}, {"member": "Al", "note": "Beside the vacancy the guest led to an arrangement that is lower for the host's own atom too, and that gain would count as binding."}, {"member": "P", "note": "Beside the vacancy the guest led to an arrangement that is lower for the host's own atom too, and that gain would count as binding."}, {"member": "K", "note": "From both sites the guest relaxed to within 1 Å of one place, so it makes no hop between them."}, {"member": "V", "note": "Beside this guest, a host atom (Ru) moved into the vacancy, so the guest doesn't make this hop."}, {"member": "Cr"}, {"member": "Mn"}, {"member": "Fe"}, {"member": "Co"}, {"member": "Ni"}, {"member": "Cu", "r²SCAN": 0.09, "PBEsol": 0.03, "RPBE": 0.04}, {"member": "Zn", "r²SCAN": -0.26, "PBEsol": -0.34, "RPBE": -0.3}, {"member": "Ge", "note": "Beside the vacancy the guest led to an arrangement that is lower for the host's own atom too, and that gain would count as binding."}, {"member": "Y", "note": "From both sites the guest relaxed to within 1 Å of one place, so it makes no hop between them."}, {"member": "Zr", "r²SCAN": -0.71, "PBEsol": -0.63, "RPBE": -0.63}, {"member": "Nb", "r²SCAN": -0.01, "PBEsol": 0.03, "RPBE": 0.02}, {"member": "Mo", "r²SCAN": 0.62, "PBEsol": 0.49, "RPBE": 0.55}, {"member": "Ru", "note": "Beside this guest, a host atom (Ru) moved into the vacancy, so the guest doesn't make this hop."}, {"member": "Rh", "r²SCAN": 0.92, "PBEsol": 0.87, "RPBE": 0.81}, {"member": "Pd", "r²SCAN": 0.45, "PBEsol": 0.45, "RPBE": 0.37}, {"member": "Ag", "r²SCAN": -0.1, "PBEsol": -0.08, "RPBE": -0.14}, {"member": "In", "r²SCAN": -0.46, "PBEsol": -0.52, "RPBE": -0.48}, {"member": "Sn", "r²SCAN": -0.43, "PBEsol": -0.5, "RPBE": -0.44}, {"member": "Sb", "note": "Beside the vacancy the guest led to an arrangement that is lower for the host's own atom too, and that gain would count as binding."}, {"member": "La", "note": "From both sites the guest relaxed to within 1 Å of one place, so it makes no hop between them."}, {"member": "Hf", "r²SCAN": -0.55, "PBEsol": -0.53, "RPBE": -0.53}, {"member": "W", "note": "Beside this guest, a host atom (Ru) moved into the vacancy, so the guest doesn't make this hop."}, {"member": "Re", "note": "Beside this guest, a host atom (Ru) moved into the vacancy, so the guest doesn't make this hop."}, {"member": "Ir", "note": "Beside this guest, a host atom (Ru) moved into the vacancy, so the guest doesn't make this hop."}, {"member": "Pt", "r²SCAN": 0.63, "PBEsol": 0.59, "RPBE": 0.54}, {"member": "Au", "r²SCAN": 0.07, "PBEsol": 0.06, "RPBE": 0.01}, {"member": "Bi", "r²SCAN": -0.72, "PBEsol": -0.69, "RPBE": -0.67}]}]}